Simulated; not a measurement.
{"formula": "Sc3Ga3Al", "space_group": "C2/m", "property": "magnetic moments under pressure", "method": {"name": "r²SCAN, from cells of slightly less and more volume with the shape and atoms relaxed, at 0 K", "program": "dft", "known_error": "In our tests of r²SCAN on three strongly magnetic metals, the net moment's fall with pressure was within 12% of the measured one in two of them, but three times too small in YFe₂, and in 29 crystals whose d ln m/d ln V was 1 or more, another meta-GGA found no magnetic order in half, and typically differed by a factor of two in the rest."}, "caution": "The crystal's structure or ground state is in some doubt; see the notes after the results.", "structure": {"cell": {"a": 10.333, "b": 4.128, "c": 13.326, "beta": 109.62}, "sites": [["Sc", "4i", 0.0164, 0, 0.3739], ["Sc", "4i", 0.1049, 0, 0.9238], ["Sc", "4i", 0.2347, 0, 0.2228], ["Ga", "4i", 0.3739, 0, 0.4496], ["Ga", "4i", 0.385, 0, 0.9256], ["Ga", "4i", 0.4819, 0, 0.7738], ["Al", "4i", 0.2672, 0, 0.6065]], "relaxed_in": "r²SCAN", "starting_structure": "a calculated one from the Alexandria database"}, "values": {"log_moment_slope_with_log_volume": 0.73, "hydrostatic_bulk_modulus_GPa": 86.3}, "ground_state": {"method": "r²SCAN", "program": "dft", "energy_above_hull_meV_per_atom": 37, "magnetic_order": "antiferromagnetic"}, "notes_on_the_results": {"notes": ["With 2% less and more volume (steps of 0.02 in ln V), and the shape and atoms relaxed, in the same magnetic order, the pressure changes by +1.80 and −1.65 GPa, which is a bulk modulus of 86.3 GPa. Each 1% of volume changes a by 0.33%, b by 0.31% and c by 0.36%, and the angles too.", "The integral of the spin density's size, which is 0.13 μB per atom, changes by −1.40% when squeezed and by +1.53% when stretched, so d ln m/d ln V is 0.73.", "The remaining notes are on the crystal's structure and ground state.", "DFT often gives a metal weak moments that the real one lacks, so this one's may not be real."]}, "run_times": {"this_property": ["r²SCAN relaxation in a fixed cell, 7 runs (28 atoms, 192 k-points, spin-polarised): from 77 s (3 steps) to 4.2 min (4 steps) on 16 vCPUs, summing to 19 min."]}}